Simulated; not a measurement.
{"formula": "SrAs3", "space_group": "C2/m", "property": "electron–phonon coupling and superconductivity", "method": {"name": "An attempt at harmonic phonons and their coupling to the electrons by linear response in r²SCAN, without spin–orbit coupling, and then at the isotropic Eliashberg equations, with an assumed μ* of 0.13, the conventional value (arXiv:cond-mat/9604124), which we take at the phonons' root mean square energy", "program": "dft"}, "notes": ["The second relaxation and the linear response have no dispersion forces."], "caution": "Some of these results are doubtful; see the notes after them.", "structure": {"cell": {"a": 9.61, "b": 7.674, "c": 5.88, "beta": 112.77}, "sites": [["Sr", "4i", 0.1634, 0, 0.3344], ["As", "4i", 0.4962, 0, 0.7873], ["As", "8j", 0.1387, 0.2324, 0.8059]], "relaxed_in": "r²SCAN+rVV10", "starting_structure": "a calculated one from the Materials Project"}, "values": {"electron_phonon_coupling_lambda": null, "superconducting_temperature_K": null}, "ground_state": {"method": "r²SCAN+rVV10", "program": "dft", "energy_above_hull_meV_per_atom": 0, "magnetic_order": "none"}, "notes_on_the_results": {"notes": ["No value is given. It is a semimetal or a poor metal, with a plasma energy of 0.6 eV in r²SCAN, whose few carriers depend too much on the functional and the mesh.", "The run's numbers follow all the same. They may be far off.", "The DFT code relaxed the crystal again in r²SCAN, where its volume is 2.0% larger. Linear response gave its harmonic phonons and their coupling to the electrons, on a mesh that stands for a supercell 12 Å wide. The electrons' smearing of 0.4 eV, with which the phonons were calculated, can hide a weak charge-density wave. For the sums over the Fermi surface, the phonons and their coupling were interpolated onto a much denser mesh.", "Coupling: λ = 0.10, with 0.05 states per eV per atom at r²SCAN's Fermi level. The density of states is averaged over much less than 0.1 eV, and a mean over that range differs from it. The phonons that couple have a logarithmic mean of 11.2 meV and a root mean square of 16.2 meV, so λ⟨ω²⟩ = 26 meV². That product goes inversely as the mass of the atoms that move, so it weighs light atoms most, and compares the strength of scattering only between crystals of like masses. The highest phonon is 31.1 meV.", "Phonons under 10.0 meV give half of λ. By wavevector, the 3% of the zone that couples most strongly gives half. The three lowest of the 24 branches give 42%. By the atoms that move, Sr gives 0.02 and As gives 0.08.", "Transition: the isotropic Eliashberg equations give none down to 0.1 K with an assumed repulsion of μ* = 0.13, or even 0.10.", "The coupling makes the electrons 1 + λ = 1.10 times as heavy, and with that their heat capacity over the temperature is γ = 0.49 mJ/(mol K²) per formula unit. The bands alone give a plasma energy of E = 0.6 eV and a Fermi speed of v = 0.29 × 10⁶ m/s, in the mean over directions. With no isotropic transition, no gap, penetration depth or coherence length is given.", "With an eighth of the points on the mesh for the Fermi surface, λ comes out 5% higher. That is usually mostly the coarser mesh's own error, and no error bar. The density of states on the mesh for the Fermi surface is 14% above the converged one, so λ is probably about as much too high. The figure that is given for the states at the Fermi level is the converged one, and not the mesh's. The phonons' own mesh wasn't refined. The phonons were calculated directly at none of the wavevectors that would double the primitive cell, so an instability there could be missed."], "on_the_method": {"known_error": "In our tests on 39 superconductors it gave 0.3 to 5.5 times the measured transition temperature, and typically 1.3 times, on 20 its λ was typically 1.5 times the value inferred from experiment, and a few metals that hardly superconduct, or don't, got transitions of up to 12 K. Those runs had passed the checks that this one failed."}}, "run_times": {"this_property": ["r²SCAN single point (8 atoms, 48 k-points): 8 s on 4 vCPUs (AMD EPYC).", "r²SCAN single point (8 atoms, 441 k-points): 8 s on 16 vCPUs (AMD EPYC).", "r²SCAN relaxation (8 atoms, 196 k-points, 7 steps): 13 s on 16 vCPUs (AMD EPYC).", "r²SCAN DFPT electron–phonon coupling with its ground state, Boltzmann resistivity and Eliashberg equations (8 atoms, 243 k-points, 9-point q-mesh, 4,608-point fine k- and q-mesh): 1.7 h on 60 vCPUs (AMD EPYC).", "Together these used 103 vCPU-hours."]}}